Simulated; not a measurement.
{"layers_of": "chd", "formula": "C6H8", "series": "Only the coverage changes.", "abbreviations": {"chd": "1,3-cyclohexadiene, C6H8"}, "face": "Ru(10-11)", "about": "Part of a network of reactions for the thermal atomic layer deposition of Ru on itself. The slab was cut from the crystal at rev-vdW-DF2's lattice (a = 2.711, c = 4.276 Å), and is 6.5 Å thick, with its lowest 50% of atoms held. In rev-vdW-DF2 its surface energy is 10% above that of the lowest face that was tried, (0001). In rev-vdW-DF2's tests of this slab with Cl, CO and an adatom, a finer k-mesh than the energies' moved an energy of adsorption by up to 0.02 eV (1.0%), a wider cell (where the site was the same) by 0.008 eV (0.4%), and more held layers by 0.09 eV (4.8%), where the percentages are of those energies' mean size.", "method": "Plane-wave PAW DFT in our DFT code. rev-vdW-DF2 made the structures and vibrations, from starts that learned potentials proposed, and r²SCAN+rVV10, optB88-vdW and RPBE are single points on those structures. optB88-vdW is close kin to rev-vdW-DF2, so their agreement shows little. RPBE has no dispersion, so it binds large fragments too weakly, to the slab and to each other. A star marks what is adsorbed. Energies are electronic, with no zero-point energy unless they say so. PET-MAD ran with D3 dispersion. The slab is Ru56, with its lowest 28 atoms held, in a cell of 0.93 nm² by 25 Å, with a dipole correction. Its k-mesh is 2×2 shifted for structures and 3×3 for energies, which are extrapolated from a Gaussian smearing of 0.2 eV. Each energy had a search for lower electronic states. rev-vdW-DF2's also tested for a magnet, and the other methods have spin only where it found one. Each layer is the lowest that was found with every copy whole and touching the slab, and with no atom of the slab over about 1.8 Å from its site. It has to repeat with the cell, so an order that doesn't fit is missed. Copies may not come within bonding distance, of about 1.25 single bonds, except by metal, Si or B atoms, or as bare P. Nothing here tests a layer against breaking up, or against a compound of the film. The cell holds only a few copies, and some counts can't pack evenly in it. So where the binding jumps, and by how much, depends on the cell as well as on the ligand. ", "known_errors": ["Against 9 binding energies of H, O and small molecules on Ru, Rh and Ir, derived from measurements, the mean absolute error was 0.33 eV (29% of the mean size) in rev-vdW-DF2, 0.49 (43%) in r²SCAN+rVV10, 0.33 (29%) in optB88-vdW and 0.29 (25%) in RPBE. In rev-vdW-DF2, all of them were too strong. RPBE's error is mostly that of NH₃ and two alkanes, which it binds too weakly or not at all. In rev-vdW-DF2, 7 differences between them of over 0.2 eV (0.61 on average) were 25% off, and 100% had the right sign. So rev-vdW-DF2 missed our pass mark (0.2 eV and 25%, with differences under 50% off and 85% right in sign). Trends between faces are barely tested. No measured case had a halogen, a precursor or a large ligand, or was on Mo or a compound.", "Against the 7 densest layers seen in vacuum on Ru and Rh, the mean absolute error was 0.10 of a layer (17% of the mean size) in rev-vdW-DF2, 0.14 (23%) in r²SCAN+rVV10, 0.10 (17%) in optB88-vdW and 0.08 (14%) in RPBE. Ours end where one more molecule binds by under 30 kT, partly at assumed temperatures, and Cl's and Br's were 56% and 31% too dense in rev-vdW-DF2, though slow sticking may limit the measured ones. Against 2 measured falls of binding with coverage on Ru, the mean absolute error was 0.18 eV (41% of the mean size) in rev-vdW-DF2, 0.15 (34%) in r²SCAN+rVV10, 0.18 (40%) in optB88-vdW and 0.07 (16%) in RPBE. So rev-vdW-DF2 met our pass mark (20% in the layers, and 0.2 eV and 50% in the falls). No measured case was of a large ligand, or on Mo or a compound.", "For 42 random fragments and faces, a search twice as long from another seed differed by 0.010 eV a copy on average over 216 counts (4% of their mean change with coverage), and 0.24 at worst, where no atom of the slab had moved by over 0.8 Å. Where one had, it was 0.037 eV a copy on average over 69 counts (11% of their mean change with coverage), and 0.23 at worst.", "In 54 random cases with no spin in the narrower cells, VASP's r²SCAN+rVV10 gave the changes in a copy's mean energy with coverage within 0.011 eV of this program's on average (2.4% of their mean size), and 0.05 eV at worst."], "search": "At each count the learned potential PET-MAD began 48 to 96 relaxations, of ordered and random arrangements and of changes to the lowest. Another learned potential also ranked the lowest, with short anneals. DFT relaxed up to 5 of each count, and a lower one may exist.", "reaction": "chd(g) → chd*", "how_to_read": "A further copy's energy is the mean for those added since the row before. Structures have z from the clean slab's highest atom, and leave out H. Distances between copies leave out H.", "clean_face_in_rev-vdW-DF2": {"sides_Å": [[9.76, 0.0], [-4.88, 9.49]], "repeats_of_its_smallest_cell": 7, "work_function_eV": 5.2, "highest_atoms_Å": "Ru 1.23 8.14 -2.28; Ru 1.23 5.43 -2.28; Ru 6.10 6.79 -2.28; Ru 1.23 2.72 -2.28; Ru 6.10 4.07 -2.28; Ru 1.23 0.01 -2.28; Ru 6.10 1.36 -2.28; Ru 3.48 6.78 -1.94; Ru 3.48 4.07 -1.94; Ru -1.40 5.43 -1.94; Ru 3.48 1.36 -1.94; Ru -1.40 2.72 -1.94; Ru -1.40 8.14 -1.94; Ru 8.35 0.00 -1.94; Ru 0.13 6.78 -0.28; Ru 0.13 4.07 -0.28; Ru 5.01 5.43 -0.28; Ru 0.13 1.36 -0.29; Ru 5.01 2.72 -0.28; Ru 5.01 8.14 -0.29; Ru 5.01 0.01 -0.28; Ru 2.35 8.14 0.00; Ru 2.35 5.43 0.00; Ru -2.53 6.78 0.00; Ru 2.35 2.72 0.00; Ru 7.22 4.07 0.00; Ru 2.35 0.01 0.00; Ru 7.22 1.36 0.00"}, "layers": [{"copies": 1, "per_nm²": 1.1, "each_further_copy_eV": {"rev-vdW-DF2": -2.73, "r²SCAN+rVV10": -3.18, "optB88-vdW": -2.5, "RPBE": -0.89, "range": "2.29 eV, 98% of their mean size (0.68 eV without RPBE)", "signs": "agree"}, "in_rev-vdW-DF2": {"copies_by_their_bonds": {"C to 1 Ru (×2); C to 2 Ru (×2); H to 1 Ru (×2)": 1}, "bonds_to_the_slab_Å": {"C–Ru": "2.16 to 2.43", "H–Ru": "1.91 to 1.99"}, "mean_bader_charge_e": -0.47, "work_function_eV": 4.09, "largest_move_of_a_slab_atom_Å": 0.09, "structure_Å": "C 3.85 7.58 1.60; C 3.97 6.11 1.66; C 5.25 5.50 1.95; C 6.39 6.34 2.52; C 6.01 7.77 2.89; C 4.99 8.39 1.97"}}, {"copies": 2, "per_nm²": 2.2, "each_further_copy_eV": {"rev-vdW-DF2": -2.18, "r²SCAN+rVV10": -2.48, "optB88-vdW": -2.12, "RPBE": -0.28, "range": "2.20 eV, 125% of their mean size (0.36 eV without RPBE)", "signs": "agree"}, "mean_of_all_copies_eV": {"rev-vdW-DF2": -2.46, "r²SCAN+rVV10": -2.83, "optB88-vdW": -2.31, "RPBE": -0.58}, "in_rev-vdW-DF2": {"copies_by_their_bonds": {"C to 1 Ru (×4)": 1, "C to 1 Ru (×5); H to 1 Ru": 1}, "bonds_to_the_slab_Å": {"C–Ru": "2.12 to 2.40", "H–Ru": "1.82"}, "to_the_nearest_other_copy_Å": "3.31", "mean_bader_charge_e": -0.45, "work_function_eV": 3.8, "largest_move_of_a_slab_atom_Å": 0.12, "structure_Å": "C 1.75 10.40 2.01; C 2.66 9.27 2.09; C 2.17 7.92 2.18; C 0.76 7.65 2.67; C 0.00 8.94 2.94; C 0.31 10.03 1.92; C 5.69 6.64 1.89; C 5.09 5.32 1.84; C 5.97 4.16 1.92; C 7.37 4.29 2.44; C 7.69 5.65 3.04; C 7.08 6.78 2.24"}}, {"copies": 3, "per_nm²": 3.2, "each_further_copy_eV": {"rev-vdW-DF2": -1.61, "r²SCAN+rVV10": -1.92, "optB88-vdW": -1.59, "RPBE": 0.66, "range": "2.58 eV, 179% of their mean size (0.33 eV without RPBE)", "signs": "differ, but only by RPBE's"}, "mean_of_all_copies_eV": {"rev-vdW-DF2": -2.18, "r²SCAN+rVV10": -2.53, "optB88-vdW": -2.07, "RPBE": -0.17}, "in_rev-vdW-DF2": {"copies_by_their_bonds": {"C to 1 Ru (×4)": 3}, "bonds_to_the_slab_Å": {"C–Ru": "2.10 to 2.42"}, "to_the_nearest_other_copy_Å": "3.23 to 3.37", "mean_bader_charge_e": -0.5, "work_function_eV": 3.73, "largest_move_of_a_slab_atom_Å": 0.13, "structure_Å": "C 1.70 10.25 2.00; C 2.64 9.14 2.08; C 2.21 7.78 2.18; C 0.81 7.47 2.65; C 0.02 8.73 2.97; C 0.28 9.83 1.94; C 5.62 6.63 1.87; C 5.09 5.29 1.79; C 6.09 4.19 1.95; C 6.99 4.45 3.18; C 7.66 5.83 3.17; C 6.99 6.84 2.25; C 0.33 3.51 1.79; C 1.75 3.77 1.94; C 2.69 2.72 2.22; C 2.22 1.39 2.77; C 0.72 1.34 2.97; C -0.05 2.07 1.87"}}, {"copies": 4, "per_nm²": 4.3, "each_further_copy_eV": {"rev-vdW-DF2": 2.07, "r²SCAN+rVV10": 1.82, "optB88-vdW": 2.33, "RPBE": 4.37, "range": "2.55 eV, 96% of their mean size (0.51 eV without RPBE)", "signs": "agree"}, "mean_of_all_copies_eV": {"rev-vdW-DF2": -1.11, "r²SCAN+rVV10": -1.44, "optB88-vdW": -0.97, "RPBE": 0.97}, "in_rev-vdW-DF2": {"copies_by_their_bonds": {"C to 1 Ru (×2); C to 2 Ru (×2); H to 1 Ru": 1, "C to 1 Ru; C to 2 Ru; H to 1 Ru": 1, "C to 1 Ru (×2); C to 2 Ru (×2); H to 1 Ru (×2)": 1, "C to 1 Ru (×4)": 1}, "bonds_to_the_slab_Å": {"C–Ru": "2.13 to 2.42", "H–Ru": "1.75 to 1.88"}, "to_the_nearest_other_copy_Å": "2.82 to 3.08", "mean_bader_charge_e": -0.48, "work_function_eV": 3.48, "largest_move_of_a_slab_atom_Å": 0.21, "structure_Å": "C -0.48 8.23 1.53; C -1.93 8.12 1.58; C -2.64 9.15 2.31; C -1.82 9.81 3.40; C -0.59 10.44 2.78; C 0.17 9.42 1.96; C 6.08 3.80 2.15; C 6.62 3.57 3.50; C 7.09 4.53 4.32; C 7.03 5.96 3.90; C 5.82 6.13 2.98; C 5.71 5.15 1.81; C 4.00 8.66 1.43; C 3.97 10.12 1.51; C 3.01 10.68 2.39; C 2.69 9.91 3.67; C 2.66 8.37 3.56; C 3.19 7.86 2.24; C 0.27 4.85 1.88; C 0.42 3.45 1.94; C 1.75 2.87 2.13; C 2.68 3.60 3.10; C 2.21 5.02 3.35; C 1.52 5.59 2.11"}}], "denser_layers": "The search stopped once further copies bound over 3.5 eV more weakly than a lone one on PET-MAD. Beyond 3 in the cell further copies are unbound against chd(g) in every method, so those rows are forced packings. A real layer may saturate well before that.", "lower_structures": ["In rev-vdW-DF2, with 1 in the cell, a start in which a copy broke up ended 0.45 eV a cell lower, so that layer is at best metastable."], "whether_the_methods_agree_on_further_copies": {"margin_eV": 0.05, "on_each_member's_sign": {"agree": 3, "disagree": 1}, "on_each_pair's_order": {"agree": 6, "disagree": 0}}, "run_times": ["a search for a fragment's layers with the learned potential PET-MAD (126 atoms): 1,465 s on 16 vCPUs (AMD EPYC).", "anneals by molecular dynamics, and relaxations with a learned potential, and not DFT, 4 runs (70 to 112 atoms): 93 to 238 s each on one shared H100.", "relaxations with a learned potential, and not DFT, 4 runs (70 to 112 atoms): 1 to 2 s each on one shared H100.", "rev-vdW-DF2 relaxation of a slab in our DFT code, 18 runs (56 to 112 atoms): 27 to 446 s each on 16 vCPUs (AMD EPYC, Intel Xeon).", "rev-vdW-DF2 single point on a slab in our DFT code, with a search for lower electronic states, 6 runs (56 to 112 atoms): 19 to 733 s each on 16 vCPUs (AMD EPYC, Intel Xeon).", "r²SCAN+rVV10 single point on a slab in our DFT code, with a search for lower electronic states, 5 runs (56 to 112 atoms): 107 to 320 s each on 16 vCPUs (AMD EPYC, Intel Xeon).", "optB88-vdW single point on a slab in our DFT code, with a search for lower electronic states, 5 runs (56 to 112 atoms): 44 to 133 s each on 16 vCPUs (AMD EPYC, Intel Xeon).", "RPBE single point on a slab in our DFT code, with a search for lower electronic states, 5 runs (56 to 112 atoms): 29 to 65 s each on 16 vCPUs (AMD EPYC)."]}